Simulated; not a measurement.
{"formula": "Y2Cu3Au", "space_group": "Imm2", "property": "plasma frequency and Fermi velocity", "method": {"name": "r²SCAN", "program": "The DFT code and BoltzTraP2 26.3.1", "known_error": "In our tests on 28 metals, its plasma frequencies missed the measured ones by 13% in the median and were mostly too high, most of all in the magnets Fe and FeSn, at 1.7 and 2.6 times the measured."}, "notes": ["BoltzTraP2 interpolated the bands from 1972 irreducible k-points. The sums over the Fermi surface are at 300 K, without spin–orbit coupling. The plasma frequency is Drude's, unscreened. All electrons are taken to have one mean free path λ, which isn't calculated. Correlations that make electrons heavier are left out."], "values": {"plasma_frequency_eV": 4.03, "rms_fermi_velocity_1e5_m_per_s": 4.96, "resistivity_times_mean_free_path_1e-16_ohm_m2": 15.9, "lowest_plasma_frequency_eV": 3.42, "highest_plasma_frequency_eV": 4.38, "resistivity_times_mean_free_path_along_best_axis_1e-16_ohm_m2": 14.2, "resistivity_times_mean_free_path_along_worst_axis_1e-16_ohm_m2": 20.1}, "structure": {"cell": {"a": 3.842, "b": 3.889, "c": 15.692}, "sites": [["Y", "2a", 0, 0, 0], ["Y", "2b", 0, 0.5, 0.2603], ["Cu", "2a", 0, 0, 0.4239], ["Cu", "2a", 0, 0, 0.5759], ["Cu", "2b", 0, 0.5, 0.8401], ["Au", "2b", 0, 0.5, 0.6757]], "relaxed_in": "r²SCAN", "starting_structure": "a calculated one from the Alexandria database"}, "ground_state": {"method": "r²SCAN", "program": "dft", "energy_above_hull_meV_per_atom": 78, "magnetic_order": "none"}, "notes_on_the_results": {"notes": ["The plasma frequency is 4.38 eV along b, 4.23 along a and 3.42 along c, with a root mean square of 4.03. On their own k-mesh, these sums have 0.49 states per eV and atom at the Fermi level.", "The resistivity times λ is 14.2 × 10⁻¹⁶ Ω m² along b, 14.8 along a and 20.1 along c, with a harmonic mean of 15.9."]}, "run_times": {"this_property": ["r²SCAN single point with band energies (6 atoms, 392 k-points, bands at 110 k-points): 32 s on 4 vCPUs (Intel Xeon).", "r²SCAN single point with band energies, 7 runs (6 atoms, 392 k-points): from 14 s (bands at 320 k-points) to 45 s (bands at 986 k-points) on 16 vCPUs (Intel Xeon), summing to 3.2 min.", "BoltzTraP2, band interpolation and Boltzmann transport, 4 runs (6 atoms, 7 bands): from 6 s (110 irreducible k-points) to 22 s (1,972 irreducible k-points) on 4 vCPUs (AMD EPYC), summing to 43 s.", "Together these used 56 vCPU-minutes."]}}